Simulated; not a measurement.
{"film": "amorphous In–Ga–Zn oxide (In:Ga:Zn = 1:4:1)", "defect": "one added H", "series": "Added H atoms in amorphous In–Ga–Zn oxide (In:Ga:Zn = 1:4:1), from site to site", "method": "Plane-wave PAW DFT in our DFT code, at the one k-point (¼, ¼, ¼) and at the film's own fixed lattice. r²SCAN found the structures, with the middle of a smooth cutoff at 330 eV in the searches and then at 540 eV. HSE06, DD-PBE0 and HISS are single points at those structures, at 510 eV. DD-PBE0 has 1/ε∞ = 0.294 of exact exchange, by the film's calculated ε∞, and HISS is a double range-separated hybrid. An even number of electrons was relaxed without spin, and then tested for a lower magnetic state in r²SCAN, but in the hybrids only at saddles with a narrow gap. \"HSE06, relaxed\" is no single point, but has each structure converged again in HSE06. At each charge DFT relaxed starting structures about the site, and for a full shell that stayed there a learned potential proposed more. The lowest form at the site was taken, which needn't be the lowest in the cell. Where hops were searched, it then settled, step by step, into any lower minimum that it reaches with its electrons kept, either over less than 0.2 eV or, if that minimum is no hop away, by a way no higher than its lowest hop. Values are for the settled form unless they say otherwise. H was searched throughout one sphere, of radius 3.5 Å about an O, so its forms lie at different places. At +1 it's a hydroxyl. At −1 it was searched as H⁻ on metal, and separately as a hydroxyl beside two electrons that metals trap within 4.2 Å of the H, and a level takes the lower of those in each method unless it says otherwise. That second search mostly began by drawing two metals together as the O between them made way. It had no learned potential, hops or settling, so how fast its form arises is unknown, and charge 0 wasn't started from it. A hop moves an O or H by over 1.5 Å to another site, or changes what an H is bonded to. It keeps any trapped electrons at every minimum and saddle on its way, and in r²SCAN has a barrier back of at least 0.15 eV. Its barrier is r²SCAN's highest saddle over the start, with no zero-point energy or correction for images. Where it has several, those within 0.1 eV of that one were tested too, and some lower ones, as where its prefactor is large. Its rate adds the waiting time over any of them that lengthens the wait by a quarter or more in some method. An untested one may still be the slowest. A rate is along that one way, and counts no time in any minimum but the start. A hop's end may fall further. A single hop may be undone, so these aren't the activation energies of diffusion. Climbing-image nudged elastic bands (NEBs) ran towards the likeliest neighbouring minima. A saddle was sought at each hump, and any that converged was relaxed down both sides, until saddles, or NEBs with no hump, joined the two ends, or a few rounds had run. The lowest hops found are given, with each sort of end in turn. Rates are from harmonic transition-state theory with quantum modes and no thermal expansion, times Skodje and Truhlar's tunnelling factor for a parabolic barrier. A prefactor is one saddle's rate divided by exp(−barrier/kT), so it includes the zero-point energy, which the barrier leaves out. Every method's rate has r²SCAN's prefactor, in which any other mode within 15 cm⁻¹ of zero counts as 15. The modes are the whole cell's, at the lower cutoff. Structures and charges are r²SCAN's. In, Ga and Zn count as bonded to O within 2.65, 2.35 and 2.5 Å, and to H within 2.45, 2.2 and 2.25. A bond to O is broken or made if it passes that by 0.15 Å on both sides. Coordinates are in Å from the O, the vacant site, the H or the middle of two H.", "film's_making": "The film is modelled by 8 cubic, periodic and stoichiometric cells of 174 atoms, with no surface and no hydrogen of their own. A learned potential cooled each from a melt, at 10 K/ps from 1,900 to 700 K, at no pressure. r²SCAN relaxed the cells to zero pressure, though a cube keeps a shear stress of about 1 GPa, and aged them: it put a vacancy (neutral, and +2) or a proton at each O, or a hydride beside each metal atom, relaxed, undid that and relaxed again, and kept any form that was over 0.04 eV lower with no O–O or metal–metal bond. A wider search can still find lower ones. A sputtered or ALD film isn't made so, and its structure may differ.", "known_errors": "At 34 sites r²SCAN's search was repeated with twice the effort and another seed. Of their 50 lowest barriers, 37 stayed within 0.05 eV. The rest moved by a median of 24%, and three several-fold, mostly as the defect began in another form. At the full cutoff and with opposite finite differences, 12 hops' r²SCAN prefactors moved by 0.08 of a decade (root mean square; 20%), but the harmonic approximation itself wasn't tested. Converged again in cells eight times as large, in r²SCAN at the lower cutoff, 61 barriers moved by 0.10 eV (root mean square; 12% of their mean), and most where the defect rearranges the film widely. Nine more had saddles whose filled level lay over r²SCAN's conduction edge or within 0.3 eV of it, and at least four of those ionised. Even with their electrons kept at the defect, the nine fell by 25% on average (17% in HSE06 at those structures), and two by over 75%. At the same structures, 31 r²SCAN barriers differed in VASP by 0.05 eV (root mean square; 6%). Against the RPA at the same structures, 36 barriers of defects with H were on average 12% lower in r²SCAN, and 7 to 8% in HSE06 and DD-PBE0, while HISS's scattered by 12%. For 24 of bare vacancies, the root mean square difference was 5% in HSE06 and DD-PBE0, 10% in r²SCAN and 14% in HISS. ", "lab_check": "We found no measurement of single hops in a film, or of H⁻'s, so only H⁺'s long-range diffusion was tested. For H⁺ in crystalline In₂O₃, HSE06's diffusivity at 450 °C was 6 times the measured one, within our bar of 30 times, but its activation energy was 44% (0.21 eV) too high, which misses our bar of 25%. In amorphous InGaZnO₄, HSE06's diffusivity (a geometric mean of eight cells) was off from four measured ones by a factor of 12 (from the logarithms' root mean square), within the bar of 30, being about 12 times too low at 100 °C and 19 times too high at 400. Its activation energy was 54% (0.44 eV) over the slope through those four, which misses the bar of 25%, and the other methods' were 46 to 68% over. The search was widened after the first comparison, in which HSE06 had a factor of 14 and 61%. The four are from one study, by way of a later paper's figure, of films rich in H whose ratio we took to be 1:1:1, and don't lie on one line: deuterium's slope up to 200 °C is 0.89 eV, and H's from 300 °C is 1.29. In crystalline ZnO, where we set no bar as measured slopes disagree, HSE06's diffusivity at 300 °C was about 85 times two measured ones, which traps may lower. Models of films' anneals and transistors' drift that were built on like calculations have missed their tests against measurements.", "cell": {"atoms": "In12 Ga48 Zn12 O102", "side_Å": 12.89, "film's_density_g/cm³": 5.53}, "site": "cell 7, site 170, an O that was chosen at random, apart from its cell's others", "charges": [{"charge": "+1", "start": {"hydrogen_is": "a hydroxyl", "hydrogen": [{"nearest_O_Å": 0.971, "next_O_Å": 2.42, "between_those_O_Å": 3.22, "nearest_O's_metals": "Ga at 1.87 Å (4 O), In at 2.25 Å (6 O)", "Bader_charge_e": 0.61}]}, "search": "18 relaxations at neighbouring places, 30 NEBs and 33 saddles", "hops": [{"hop": "the proton moves to another O", "saddles_on_the_way": 1, "H_moves_Å": [1.45], "film's_change": {"furthest_move": "O by 0.57 Å", "move_over_0.5_Å": "1 O", "bonds_made": "1 Zn–O"}, "saddle": {"its_unstable_mode_moves_most": "H", "hydrogen": [{"nearest_O_Å": 1.225, "next_O_Å": 1.3, "between_those_O_Å": 2.51, "nearest_O's_metals": "Ga at 1.99 Å (6 O), Zn at 2.01 Å (4 O), In at 2.16 Å (5 O)", "Bader_charge_e": 0.62}], "atoms_within_3.5_Å_of_the_moving_H_xyz": "H 0.00 0.00 0.00; O -0.23 1.15 0.35; O 0.17 -1.28 -0.12; Ga -0.72 -1.80 1.40; O 2.40 0.76 -0.22; Ga 1.45 2.13 0.77; In -0.85 1.09 2.42; Zn -1.59 2.29 -0.59; O -0.25 -0.82 2.89; O -2.90 0.85 -0.60; O -1.43 -0.99 -2.58; O -2.55 -1.48 1.23; In 1.10 -2.82 -1.31; O 1.22 1.58 2.68; Ga 3.24 -0.77 0.41; Ga 2.36 1.22 -2.06", "imaginary_wavenumber_cm⁻¹": 1162}, "end": {"hydrogen_is": "a hydroxyl", "hydrogen": [{"nearest_O_Å": 0.972, "next_O_Å": 2.47, "between_those_O_Å": 2.75, "nearest_O's_metals": "Ga at 2.01 Å (6 O), Zn at 2.04 Å (4 O), In at 2.20 Å (5 O)", "Bader_charge_e": 0.6}]}, "end_over_the_start_eV": {"r²SCAN": 0.32, "HSE06": 0.38, "DD-PBE0": 0.4, "HISS": 0.49, "HSE06, relaxed": 0.37}, "barrier_eV": {"r²SCAN": 0.62, "HSE06": 0.68, "DD-PBE0": 0.72, "HISS": 0.8, "HSE06, relaxed": 0.68}, "barrier's_range_across_methods": {"eV": 0.17, "percent_of_their_mean": 24}, "zero-point_change_eV": -0.13, "rates": {"100 °C": {"prefactor_THz": 500.0, "log10_of_the_rate_per_second": {"r²SCAN": 6.3, "HSE06": 5.5, "DD-PBE0": 5.0, "HISS": 4.0, "HSE06, relaxed": 5.5}, "range_in_decades": 2.3, "H's_rate_over_D's": 6.0}, "250 °C": {"prefactor_THz": 100.0, "log10_of_the_rate_per_second": {"r²SCAN": 8.0, "HSE06": 7.5, "DD-PBE0": 7.1, "HISS": 6.3, "HSE06, relaxed": 7.4}, "range_in_decades": 1.7, "H's_rate_over_D's": 3.5}, "400 °C": {"prefactor_THz": 47.0, "log10_of_the_rate_per_second": {"r²SCAN": 9.0, "HSE06": 8.6, "DD-PBE0": 8.3, "HISS": 7.7, "HSE06, relaxed": 8.6}, "range_in_decades": 1.3, "H's_rate_over_D's": 2.6}}}, {"hop": "the proton moves to another O", "saddles_on_the_way": 3, "H_moves_Å": [2.29], "film's_change": {"furthest_move": "Ga by 1.24 Å", "move_over_0.5_Å": "1 Ga and 1 O", "bonds_broken": "1 Ga–O", "bonds_made": "1 Ga–O"}, "saddle": {"its_unstable_mode_moves_most": "H", "hydrogen": [{"nearest_O_Å": 1.216, "next_O_Å": 1.28, "between_those_O_Å": 2.48, "nearest_O's_metals": "Ga at 1.83 Å (4 O), In at 2.20 Å (6 O)", "Bader_charge_e": 0.63}], "atoms_within_3.5_Å_of_the_moving_H_xyz": "H 0.00 0.00 0.00; O 1.16 -0.27 -0.25; O -1.17 0.19 0.49; Ga 1.79 -0.25 1.47; Zn -0.68 -1.16 -2.21; Zn -1.95 -1.52 0.88; O -1.48 -2.23 -0.84; O -0.20 0.67 -2.73; Ga -2.34 1.62 0.52; O 1.04 0.80 2.75; O 1.37 -2.00 1.95; O 0.86 3.09 0.21; In 2.35 -1.45 -1.67; O -1.82 2.67 -0.90; In 0.30 2.63 2.12", "imaginary_wavenumber_cm⁻¹": 1070}, "end": {"hydrogen_is": "a hydroxyl", "hydrogen": [{"nearest_O_Å": 0.972, "next_O_Å": 2.23, "between_those_O_Å": 3.15, "nearest_O's_metals": "Zn at 1.93 Å (4 O), Ga at 1.97 Å (5 O)", "Bader_charge_e": 0.59}]}, "end_over_the_start_eV": {"r²SCAN": 0.23, "HSE06": 0.26, "DD-PBE0": 0.28, "HISS": 0.35, "HSE06, relaxed": 0.26}, "barrier_eV": {"r²SCAN": 0.84, "HSE06": 0.94, "DD-PBE0": 0.99, "HISS": 1.14, "HSE06, relaxed": 0.94}, "barrier's_range_across_methods": {"eV": 0.3, "percent_of_their_mean": 31}, "zero-point_change_eV": -0.15, "other_saddles_that_slow_it": [{"over_r²SCAN's_highest_eV": {"r²SCAN": -0.1, "HSE06": -0.11, "DD-PBE0": -0.12, "HISS": -0.14}, "imaginary_wavenumber_cm⁻¹": 116, "zero-point_change_eV": -0.03, "prefactor_THz": {"100 °C": 3.2, "250 °C": 2.6, "400 °C": 2.4}}], "rates": {"100 °C": {"prefactor_THz": 490.0, "log10_of_the_rate_per_second": {"r²SCAN": 2.5, "HSE06": 1.2, "DD-PBE0": 0.6, "HISS": -1.2, "HSE06, relaxed": 1.1}, "range_in_decades": 3.7, "H's_rate_over_D's": 1.5}, "250 °C": {"prefactor_THz": 120.0, "log10_of_the_rate_per_second": {"r²SCAN": 5.2, "HSE06": 4.3, "DD-PBE0": 3.8, "HISS": 2.6, "HSE06, relaxed": 4.3}, "range_in_decades": 2.6, "H's_rate_over_D's": 1.4}, "400 °C": {"prefactor_THz": 55.0, "log10_of_the_rate_per_second": {"r²SCAN": 6.8, "HSE06": 6.1, "DD-PBE0": 5.7, "HISS": 4.7, "HSE06, relaxed": 6.0}, "range_in_decades": 2.0, "H's_rate_over_D's": 1.3}}, "notes": ["Its rates, and H's over D's (in r²SCAN), count the other saddle given too, while the barrier and the prefactor beside them are those of r²SCAN's highest alone. A height over it is from single points at both saddles, as the search left them, with spin tested only at a narrow gap. Relaxed HSE06 takes HSE06's."]}, {"hop": "the proton moves to another O", "saddles_on_the_way": 1, "at_the_highest": "a rearrangement on the way", "H_moves_Å": [2.77], "film's_change": {"furthest_move": "Ga by 1.16 Å", "move_over_0.5_Å": "1 Ga and 2 O", "bonds_broken": "1 In–O and 1 Ga–O", "bonds_made": "1 Ga–O"}, "saddle": {"its_unstable_mode_moves_most": "Ga", "hydrogen": [{"nearest_O_Å": 0.979, "next_O_Å": 1.94, "between_those_O_Å": 2.63, "nearest_O's_metals": "Ga at 1.84 Å (3 O), In at 2.26 Å (6 O)", "Bader_charge_e": 0.6}], "atoms_within_3.5_Å_of_the_moving_H_xyz": "H 0.00 0.00 0.00; O -0.43 0.52 -0.71; O -0.92 -1.18 1.23; Ga -1.68 1.22 0.43; In 0.48 -0.83 -2.29; O 2.18 -0.12 -1.19; O 1.81 1.23 1.46; Ga -0.18 -2.70 0.54; O 0.83 -2.46 -0.99; Ga 2.29 1.56 -0.31; O -1.21 1.68 2.12; O 1.86 -2.00 1.39; Ga 2.65 -1.75 -0.37", "imaginary_wavenumber_cm⁻¹": 142}, "end": {"hydrogen_is": "a hydroxyl", "hydrogen": [{"nearest_O_Å": 1.043, "next_O_Å": 1.5, "between_those_O_Å": 2.54, "nearest_O's_metals": "Ga at 1.84 Å (4 O), Ga at 1.86 Å (5 O)", "Bader_charge_e": 0.64}]}, "end_over_the_start_eV": {"r²SCAN": 0.97, "HSE06": 0.98, "DD-PBE0": 1.03, "HISS": 1.16, "HSE06, relaxed": 0.98}, "barrier_eV": {"r²SCAN": 1.13, "HSE06": 1.13, "DD-PBE0": 1.16, "HISS": 1.24, "HSE06, relaxed": 1.12}, "barrier's_range_across_methods": {"eV": 0.12, "percent_of_their_mean": 10}, "zero-point_change_eV": -0.02, "rates": {"100 °C": {"prefactor_THz": 12.0, "log10_of_the_rate_per_second": {"r²SCAN": -2.2, "HSE06": -2.1, "DD-PBE0": -2.5, "HISS": -3.7, "HSE06, relaxed": -2.1}, "range_in_decades": 1.6, "H's_rate_over_D's": 1.0}, "250 °C": {"prefactor_THz": 11.0, "log10_of_the_rate_per_second": {"r²SCAN": 2.2, "HSE06": 2.2, "DD-PBE0": 1.9, "HISS": 1.1, "HSE06, relaxed": 2.2}, "range_in_decades": 1.2, "H's_rate_over_D's": 1.0}, "400 °C": {"prefactor_THz": 11.0, "log10_of_the_rate_per_second": {"r²SCAN": 4.6, "HSE06": 4.6, "DD-PBE0": 4.4, "HISS": 3.7, "HSE06, relaxed": 4.6}, "range_in_decades": 0.9, "H's_rate_over_D's": 1.0}}}]}, {"charge": "−1", "start": {"hydrogen_is": "H on metal", "hydrogen": [{"nearest_O_Å": 2.505, "its_metals": "Ga at 1.59 Å (3 O), Zn at 1.80 Å (5 O)", "Bader_charge_e": -0.45}]}, "search": "78 relaxations at neighbouring places, 31 NEBs and 36 saddles", "ionising": "It can give electrons to the conduction band, as it becomes a hydroxyl. In r²SCAN the lowest such way found has its top 1.75 eV over the start. That is only an upper bound, and has no rate, since the band lies well over its true edge at this k-point.", "hops": [{"hop": "H moves among the metals", "saddles_on_the_way": 4, "H_moves_Å": [2.77], "film's_change": {"furthest_move": "Ga by 1.15 Å", "move_over_0.5_Å": "2 Ga, 2 O and 2 Zn", "bonds_broken": "2 Ga–O and 1 Zn–O", "bonds_made": "1 In–O, 4 Ga–O and 1 Zn–O"}, "saddle": {"its_unstable_mode_moves_most": "H", "hydrogen": [{"nearest_O_Å": 2.294, "its_metals": "Zn at 1.74 Å (3 O), Ga at 1.90 Å (3 O), Zn at 2.11 Å (4 O)", "Bader_charge_e": -0.48}], "atoms_within_3.5_Å_of_the_moving_H_xyz": "H 0.00 0.00 0.00; Zn -0.62 -0.29 1.60; Ga 1.52 -1.12 -0.19; Zn -1.09 -1.46 -1.05; O 0.67 -1.24 -1.81; O 1.05 -1.53 1.57; O -0.19 1.52 2.07; Ga -0.66 2.55 0.57; O -0.03 2.57 -1.15; O -1.40 -2.50 0.58; O -2.43 1.69 0.40; O -2.29 -0.26 -2.00; O 3.27 -0.88 -0.67; O 2.82 0.77 1.85; Ga 1.56 2.04 2.33", "imaginary_wavenumber_cm⁻¹": 174}, "end": {"hydrogen_is": "H on metal", "hydrogen": [{"nearest_O_Å": 2.449, "its_metals": "Zn at 1.61 Å (3 O), Zn at 1.65 Å (4 O)", "Bader_charge_e": -0.43}]}, "end_over_the_start_eV": {"r²SCAN": 0.46, "HSE06": 0.57, "DD-PBE0": 0.63, "HISS": 0.78, "HSE06, relaxed": 0.57}, "barrier_eV": {"r²SCAN": 1.08, "HSE06": 1.2, "DD-PBE0": 1.27, "HISS": 1.49, "HSE06, relaxed": 1.2}, "barrier's_range_across_methods": {"eV": 0.4, "percent_of_their_mean": 32}, "zero-point_change_eV": -0.09, "rates": {"100 °C": {"prefactor_THz": 110.0, "log10_of_the_rate_per_second": {"r²SCAN": -0.6, "HSE06": -2.2, "DD-PBE0": -3.2, "HISS": -6.0, "HSE06, relaxed": -2.1}, "range_in_decades": 5.4, "H's_rate_over_D's": 1.4}, "250 °C": {"prefactor_THz": 62.0, "log10_of_the_rate_per_second": {"r²SCAN": 3.4, "HSE06": 2.2, "DD-PBE0": 1.5, "HISS": -0.5, "HSE06, relaxed": 2.3}, "range_in_decades": 3.9, "H's_rate_over_D's": 1.3}, "400 °C": {"prefactor_THz": 48.0, "log10_of_the_rate_per_second": {"r²SCAN": 5.6, "HSE06": 4.7, "DD-PBE0": 4.1, "HISS": 2.6, "HSE06, relaxed": 4.7}, "range_in_decades": 3.0, "H's_rate_over_D's": 1.2}}}, {"hop": "from H on metal to a hydroxyl", "saddles_on_the_way": 3, "H_moves_Å": [2.1], "film's_change": {"furthest_move": "Zn by 0.91 Å", "move_over_0.5_Å": "1 Zn and 1 Ga", "bonds_broken": "1 Ga–O and 1 Zn–O", "bonds_made": "1 Ga–O and 1 Zn–O"}, "saddle": {"its_unstable_mode_moves_most": "H", "hydrogen": [{"nearest_O_Å": 1.255, "next_O_Å": 2.62, "between_those_O_Å": 3.64, "nearest_O's_metals": "Ga at 1.87 Å (5 O), Ga at 1.89 Å (5 O), Zn at 2.31 Å (5 O)", "Bader_charge_e": 0.19}], "atoms_within_3.5_Å_of_the_moving_H_xyz": "H 0.00 0.00 0.00; O -0.67 1.04 -0.20; Ga 0.97 -1.65 0.57; Zn 1.63 1.19 0.01; Ga -1.22 1.28 1.57; O 0.00 -2.47 -0.86; O 0.81 1.88 1.81; O 1.90 0.73 -1.99; Ga -1.66 1.85 -1.60; O -1.10 0.24 -2.78; O -0.74 0.14 2.96; O -2.97 0.34 1.35; Ga 0.52 0.98 -3.10; Zn -1.22 -1.65 2.66; O 0.60 -2.57 2.26; Ga 1.01 0.73 3.25; O 2.75 -2.16 0.11", "imaginary_wavenumber_cm⁻¹": 1331}, "end": {"hydrogen_is": "a hydroxyl", "hydrogen": [{"nearest_O_Å": 0.975, "next_O_Å": 2.24, "between_those_O_Å": 2.63, "nearest_O's_metals": "Ga at 1.91 Å (5 O), Ga at 1.92 Å (5 O), Zn at 2.43 Å (5 O)", "Bader_charge_e": 0.6}], "trapped_electrons": {"of_the_highest_filled_level": "Ga with 3 O has 26% (and gains 0.82 e), Zn with 5 O has 13% (and gains 0.26 e)", "closest_of_those_metals": "Ga–Zn at 2.72 Å, against 4.45 in the perfect film"}}, "end_over_the_start_eV": {"r²SCAN": 1.06, "HSE06": 1.05, "DD-PBE0": 1.14, "HISS": 1.4, "HSE06, relaxed": 1.05}, "barrier_eV": {"r²SCAN": 1.5, "HSE06": 1.56, "DD-PBE0": 1.66, "HISS": 1.93, "HSE06, relaxed": 1.56}, "barrier's_range_across_methods": {"eV": 0.43, "percent_of_their_mean": 26}, "zero-point_change_eV": -0.12, "rates": {"100 °C": {"prefactor_THz": 630.0, "log10_of_the_rate_per_second": {"r²SCAN": -5.5, "HSE06": -6.3, "DD-PBE0": -7.6, "HISS": -11.3, "HSE06, relaxed": -6.3}, "range_in_decades": 5.8, "H's_rate_over_D's": 4.8}, "250 °C": {"prefactor_THz": 140.0, "log10_of_the_rate_per_second": {"r²SCAN": -0.3, "HSE06": -0.9, "DD-PBE0": -1.8, "HISS": -4.5, "HSE06, relaxed": -0.9}, "range_in_decades": 4.2, "H's_rate_over_D's": 2.5}, "400 °C": {"prefactor_THz": 77.0, "log10_of_the_rate_per_second": {"r²SCAN": 2.6, "HSE06": 2.2, "DD-PBE0": 1.5, "HISS": -0.6, "HSE06, relaxed": 2.2}, "range_in_decades": 3.2, "H's_rate_over_D's": 2.0}}, "notes": ["At the end, in r²SCAN, the highest filled level lies over the conduction edge or within 0.3 eV of it, so in a larger cell the band may take its electrons."]}]}], "note_on_the_runs": "A run of rough relaxations has up to four, with the time of all and the steps of the longest.", "run_times": ["rough r²SCAN relaxations of a search, in our DFT code, 11 runs (175 atoms): 105 to 589 s each on 8 vCPUs (AMD EPYC).", "rough r²SCAN bands, with their saddles and descents, in our DFT code, 45 runs (175 atoms): 177 to 6,280 s each on 8 vCPUs (AMD EPYC, Intel Xeon).", "r²SCAN saddle search and single point, in our DFT code, 6 runs (175 atoms): 218 to 992 s each on 8 vCPUs (AMD EPYC, Intel Xeon).", "single points in HSE06, DD-PBE0, HISS, with the search for lower states, in our DFT code, 10 runs (175 atoms): 43 to 71 s each on one H100.", "HSE06 saddle search and single point, in our DFT code, 5 runs (175 atoms): 32 to 55 s each on one H100.", "r²SCAN relaxation and single point, in our DFT code, 5 runs (175 atoms): 309 to 909 s each on 8 vCPUs (AMD EPYC, Intel Xeon).", "HSE06 relaxation and single point, in our DFT code, 5 runs (175 atoms): 25 to 28 s each on one H100.", "the whole cell's rough r²SCAN force constants, by finite differences, in our DFT code, 8 runs (175 atoms): 179 to 208 s each on one H100.", "rough r²SCAN relaxations of a search, in our DFT code, 16 runs (175 atoms): 277 to 1,788 s each on 4 vCPUs (AMD EPYC, Intel Xeon).", "rough r²SCAN bands, with their saddles and descents, in our DFT code, 16 runs (175 atoms): 241 to 4,298 s each on 4 vCPUs (AMD EPYC, Intel Xeon).", "single points in r²SCAN, HSE06, DD-PBE0, HISS, with the search for lower states, in our DFT code, 2 runs (175 atoms): 41 to 45 s each on one H100."]}